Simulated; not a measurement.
{"series": "Binding of L, with a charge of 0, to give Co(II) with 1 × L, at a net charge of +2", "what_changes": "the ligand L", "about": "These values are gathered from the members' own records, and the series may have further members that aren't given here. A pair of members is compared in the methods that have both. The methods disagree on it if two put it in opposite orders, each by more than any stated margin, and it's otherwise too close to tell if one is within that margin. Signs are counted likewise. A percentage is null where the mean size is within the margin. Agreement between methods doesn't show that they're right.", "quantities": [{"quantity": "log₁₀ K of binding, with 12 outer waters", "methods_and_checks": ["Single points in def2-TZVPD and SMD water, with any CCSD(T) in a local approximation (DLPNO) and near its basis limit, on B3LYP-D4's structures and vibrations of the lowest forms that a learned potential proposed, at 25 °C. Any CCSD(T) has ωB97M-V's outer waters. All methods share their arrangements, which scatter by about 6 kJ/mol a solute, so small differences between members may be chance. Against 553 binding constants that were measured, or follow from measured constants, ωB97M-V's values with 12 outer waters were 2.5 powers of ten off on average (50% of their mean size), with a mean error of +1.8. The other methods' average misses were: PBE0-D3(BJ) 3.3, r²SCAN-D4 2.9, CCSD(T) 2.5 (on 131). Between like-charged cases that differ only in the ion or the ligand, the 2741 changes were off by 67% of their measured mean size, and 92% of the 1754 of a power of ten or more had the right sign. Within one oxidation state, the 2708 changes were off by 67% of their measured mean size, and 92% of the 1736 of a power of ten or more had the right sign. The check of ωB97M-V, whose marks were 2 powers of ten, 50% and 85%, was missed."], "members": [{"member": "1,2,3-triazole, as C₂H₃N₃", "note": "[Co(H₂O)₆]²⁺ + C₂H₃N₃ ⇌ [Co(C₂H₃N₃)(H₂O)₅]²⁺ + H₂O.", "ωB97M-V": 1.8, "PBE0-D3(BJ)": 2.0, "r²SCAN-D4": 2.0}, {"member": "1,2,4-triazole, as C₂H₃N₃", "note": "[Co(H₂O)₆]²⁺ + C₂H₃N₃ ⇌ [Co(C₂H₃N₃)(H₂O)₅]²⁺ + H₂O.", "ωB97M-V": 2.8, "PBE0-D3(BJ)": 2.4, "r²SCAN-D4": 2.6}, {"member": "1,3-diaminopropane, as C₃H₁₀N₂", "note": "[Co(H₂O)₆]²⁺ + C₃H₁₀N₂ ⇌ [Co(C₃H₁₀N₂)(H₂O)₄]²⁺ + 2 H₂O.", "ωB97M-V": 9.1, "PBE0-D3(BJ)": 10.7, "r²SCAN-D4": 9.2}, {"member": "2,2′-bipyridine, as C₁₀H₈N₂", "note": "[Co(H₂O)₆]²⁺ + C₁₀H₈N₂ ⇌ [Co(C₁₀H₈N₂)(H₂O)₄]²⁺ + 2 H₂O.", "ωB97M-V": 10.7, "PBE0-D3(BJ)": 12.6, "r²SCAN-D4": 11.8}, {"member": "3-amino-1,2,4-triazole, as C₂H₄N₄", "note": "[Co(H₂O)₆]²⁺ + C₂H₄N₄ ⇌ [Co(C₂H₄N₄)(H₂O)₅]²⁺ + H₂O.", "ωB97M-V": 4.8, "PBE0-D3(BJ)": 4.7, "r²SCAN-D4": 4.5}, {"member": "acetonitrile, as C₂H₃N", "note": "[Co(H₂O)₆]²⁺ + C₂H₃N ⇌ [Co(C₂H₃N)(H₂O)₅]²⁺ + H₂O.", "ωB97M-V": 1.0, "PBE0-D3(BJ)": 2.3, "r²SCAN-D4": 1.8}, {"member": "ammonia, as NH₃", "note": "[Co(H₂O)₆]²⁺ + NH₃ ⇌ [Co(NH₃)(H₂O)₅]²⁺ + H₂O.", "ωB97M-V": 5.0, "PBE0-D3(BJ)": 5.6, "r²SCAN-D4": 5.1}, {"member": "benzimidazole, as C₇H₆N₂", "note": "[Co(H₂O)₆]²⁺ + C₇H₆N₂ ⇌ [Co(C₇H₆N₂)(H₂O)₅]²⁺ + H₂O.", "ωB97M-V": 4.5, "PBE0-D3(BJ)": 3.8, "r²SCAN-D4": 3.6}, {"member": "benzotriazole, as C₆H₅N₃", "note": "[Co(H₂O)₆]²⁺ + C₆H₅N₃ ⇌ [Co(C₆H₅N₃)(H₂O)₅]²⁺ + H₂O.", "ωB97M-V": 1.1, "PBE0-D3(BJ)": 1.3, "r²SCAN-D4": 1.1}, {"member": "diethylenetriamine, as C₄H₁₃N₃", "note": "[Co(H₂O)₆]²⁺ + C₄H₁₃N₃ ⇌ [Co(C₄H₁₃N₃)(H₂O)₃]²⁺ + 3 H₂O.", "ωB97M-V": 13.6, "PBE0-D3(BJ)": 15.5, "r²SCAN-D4": 12.9}, {"member": "ethanolamine, as C₂H₇NO", "note": "[Co(H₂O)₆]²⁺ + C₂H₇NO ⇌ [Co(C₂H₇NO)(H₂O)₄]²⁺ + 2 H₂O.", "ωB97M-V": 4.5, "PBE0-D3(BJ)": 4.9, "r²SCAN-D4": 4.0}, {"member": "ethylene glycol, as C₂H₆O₂", "note": "[Co(H₂O)₆]²⁺ + C₂H₆O₂ ⇌ [Co(C₂H₆O₂)(H₂O)₄]²⁺ + 2 H₂O. Its record lists a doubt.", "ωB97M-V": 0.6, "PBE0-D3(BJ)": 1.4, "r²SCAN-D4": 0.8}, {"member": "ethylenediamine, as C₂H₈N₂", "note": "[Co(H₂O)₆]²⁺ + C₂H₈N₂ ⇌ [Co(C₂H₈N₂)(H₂O)₄]²⁺ + 2 H₂O. Its record lists a doubt.", "ωB97M-V": 9.9, "PBE0-D3(BJ)": 11.7, "r²SCAN-D4": 10.0}, {"member": "hydrazine, as N₂H₄", "note": "[Co(H₂O)₆]²⁺ + N₂H₄ ⇌ [Co(N₂H₄)(H₂O)₅]²⁺ + H₂O.", "ωB97M-V": 2.9, "PBE0-D3(BJ)": 3.4, "r²SCAN-D4": 2.4}, {"member": "hydroxylamine, as NH₂OH", "note": "[Co(H₂O)₆]²⁺ + NH₂OH ⇌ [Co(NH₂OH)(H₂O)₅]²⁺ + H₂O.", "ωB97M-V": 3.8, "PBE0-D3(BJ)": 5.0, "r²SCAN-D4": 5.1}, {"member": "imidazole, as C₃H₄N₂", "note": "[Co(H₂O)₆]²⁺ + C₃H₄N₂ ⇌ [Co(C₃H₄N₂)(H₂O)₅]²⁺ + H₂O.", "ωB97M-V": 4.2, "PBE0-D3(BJ)": 4.6, "r²SCAN-D4": 4.3}, {"member": "methylamine, as CH₅N", "note": "[Co(H₂O)₆]²⁺ + CH₅N ⇌ [Co(CH₅N)(H₂O)₅]²⁺ + H₂O.", "ωB97M-V": 4.1, "PBE0-D3(BJ)": 4.5, "r²SCAN-D4": 3.9}, {"member": "pyrazole, as C₃H₄N₂", "note": "[Co(H₂O)₆]²⁺ + C₃H₄N₂ ⇌ [Co(C₃H₄N₂)(H₂O)₅]²⁺ + H₂O.", "ωB97M-V": 3.6, "PBE0-D3(BJ)": 3.8, "r²SCAN-D4": 3.2}, {"member": "pyridine, as C₅H₅N", "note": "[Co(H₂O)₆]²⁺ + C₅H₅N ⇌ [Co(C₅H₅N)(H₂O)₅]²⁺ + H₂O.", "ωB97M-V": 5.2, "PBE0-D3(BJ)": 5.6, "r²SCAN-D4": 5.1}, {"member": "thiazole, as C₃H₃NS", "note": "[Co(H₂O)₆]²⁺ + C₃H₃NS ⇌ [Co(C₃H₃NS)(H₂O)₅]²⁺ + H₂O.", "ωB97M-V": 5.0, "PBE0-D3(BJ)": 5.0, "r²SCAN-D4": 4.6}, {"member": "thiourea, as CH₄N₂S", "note": "[Co(H₂O)₆]²⁺ + CH₄N₂S ⇌ [Co(CH₄N₂S)(H₂O)₅]²⁺ + H₂O. Its record lists a doubt.", "ωB97M-V": 0.0, "PBE0-D3(BJ)": 0.1, "r²SCAN-D4": 0.1}, {"member": "triethanolamine, as C₆H₁₅NO₃", "note": "[Co(H₂O)₆]²⁺ + C₆H₁₅NO₃ ⇌ [Co(C₆H₁₅NO₃)(H₂O)₂]²⁺ + 4 H₂O.", "ωB97M-V": 7.5, "PBE0-D3(BJ)": 9.7, "r²SCAN-D4": 8.1}, {"member": "triethylenetetramine, as C₆H₁₈N₄", "note": "[Co(H₂O)₆]²⁺ + C₆H₁₈N₄ ⇌ [Co(C₆H₁₈N₄)(H₂O)₂]²⁺ + 4 H₂O.", "ωB97M-V": 19.3, "PBE0-D3(BJ)": 21.1, "r²SCAN-D4": 18.4}, {"member": "urea, as CH₄N₂O", "note": "[Co(H₂O)₆]²⁺ + CH₄N₂O ⇌ [Co(CH₄N₂O)(H₂O)₅]²⁺ + H₂O. Its record lists a doubt.", "ωB97M-V": 1.9, "PBE0-D3(BJ)": 1.3, "r²SCAN-D4": 1.4}], "agreement": {"margin": 0.5, "all methods": {"on_each_member's_sign": {"agree": 23, "disagree": 0, "too_close_to_tell": 1}, "on_each_pair's_order": {"agree": 229, "disagree": 4, "too_close_to_tell": 43}}, "PBE0-D3(BJ) against ωB97M-V": {"on_each_member's_sign": {"agree": 23, "disagree": 0, "too_close_to_tell": 1}, "on_each_pair's_order": {"agree": 232, "disagree": 2, "too_close_to_tell": 42}, "mean_difference": 0.671, "mean_absolute_difference_as_percent_of_the_mean_size": 15.5, "mean_absolute_difference_in_changes_between_members_as_percent_of_their_mean_size": 20.7}, "r²SCAN-D4 against ωB97M-V": {"on_each_member's_sign": {"agree": 23, "disagree": 0, "too_close_to_tell": 1}, "on_each_pair's_order": {"agree": 236, "disagree": 3, "too_close_to_tell": 37}, "mean_difference": -0.0375, "mean_absolute_difference_as_percent_of_the_mean_size": 8.1, "mean_absolute_difference_in_changes_between_members_as_percent_of_their_mean_size": 13.5}}}, {"quantity": "log₁₀ K of binding, with no outer waters", "methods_and_checks": ["Single points in def2-TZVPD and SMD water, with any CCSD(T) in a local approximation (DLPNO) and near its basis limit, on B3LYP-D4's structures and vibrations of the lowest forms that a learned potential proposed, at 25 °C. Each species' form was chosen by ωB97M-V, allowing for outer waters, and so needn't be its lowest without them, or in another method. Against 553 binding constants that were measured, or follow from measured constants, ωB97M-V's values with no outer waters were 9.3 powers of ten off on average (185% of their mean size), with a mean error of +9.3. The other methods' average misses were: PBE0-D3(BJ) 10.0, r²SCAN-D4 10.1, LC-ωPBE-D3(BJ) 10.4, CCSD(T) 9.1 (on 188). Between like-charged cases that differ only in the ion or the ligand, the 2741 changes were off by 121% of their measured mean size, and 93% of the 1754 of a power of ten or more had the right sign. Within one oxidation state, the 2708 changes were off by 120% of their measured mean size, and 93% of the 1736 of a power of ten or more had the right sign. The check of ωB97M-V, whose marks were 2 powers of ten, 50% and 85%, was missed."], "members": [{"member": "1,2,3-triazole, as C₂H₃N₃", "note": "[Co(H₂O)₆]²⁺ + C₂H₃N₃ ⇌ [Co(C₂H₃N₃)(H₂O)₅]²⁺ + H₂O.", "ωB97M-V": 0.5, "PBE0-D3(BJ)": 1.1, "r²SCAN-D4": 0.7, "LC-ωPBE-D3(BJ)": 1.6}, {"member": "1,2,4-triazole, as C₂H₃N₃", "note": "[Co(H₂O)₆]²⁺ + C₂H₃N₃ ⇌ [Co(C₂H₃N₃)(H₂O)₅]²⁺ + H₂O.", "ωB97M-V": 2.0, "PBE0-D3(BJ)": 2.4, "r²SCAN-D4": 2.1, "LC-ωPBE-D3(BJ)": 3.2}, {"member": "1,3-diaminopropane, as C₃H₁₀N₂", "note": "[Co(H₂O)₆]²⁺ + C₃H₁₀N₂ ⇌ [Co(C₃H₁₀N₂)(H₂O)₄]²⁺ + 2 H₂O.", "ωB97M-V": 11.0, "PBE0-D3(BJ)": 12.3, "r²SCAN-D4": 11.3, "LC-ωPBE-D3(BJ)": 13.6}, {"member": "2,2′-bipyridine, as C₁₀H₈N₂", "note": "[Co(H₂O)₆]²⁺ + C₁₀H₈N₂ ⇌ [Co(C₁₀H₈N₂)(H₂O)₄]²⁺ + 2 H₂O.", "ωB97M-V": 9.9, "PBE0-D3(BJ)": 11.6, "r²SCAN-D4": 11.5, "LC-ωPBE-D3(BJ)": 12.7}, {"member": "3-amino-1,2,4-triazole, as C₂H₄N₄", "note": "[Co(H₂O)₆]²⁺ + C₂H₄N₄ ⇌ [Co(C₂H₄N₄)(H₂O)₅]²⁺ + H₂O.", "ωB97M-V": 2.8, "PBE0-D3(BJ)": 3.4, "r²SCAN-D4": 3.0, "LC-ωPBE-D3(BJ)": 4.1}, {"member": "acetonitrile, as C₂H₃N", "note": "[Co(H₂O)₆]²⁺ + C₂H₃N ⇌ [Co(C₂H₃N)(H₂O)₅]²⁺ + H₂O.", "ωB97M-V": -0.5, "PBE0-D3(BJ)": 0.3, "r²SCAN-D4": 0.3, "LC-ωPBE-D3(BJ)": 0.5}, {"member": "ammonia, as NH₃", "note": "[Co(H₂O)₆]²⁺ + NH₃ ⇌ [Co(NH₃)(H₂O)₅]²⁺ + H₂O.", "ωB97M-V": 4.8, "PBE0-D3(BJ)": 5.5, "r²SCAN-D4": 5.1, "LC-ωPBE-D3(BJ)": 5.8}, {"member": "benzimidazole, as C₇H₆N₂", "note": "[Co(H₂O)₆]²⁺ + C₇H₆N₂ ⇌ [Co(C₇H₆N₂)(H₂O)₅]²⁺ + H₂O.", "ωB97M-V": 1.9, "PBE0-D3(BJ)": 2.3, "r²SCAN-D4": 2.1, "LC-ωPBE-D3(BJ)": 3.1}, {"member": "benzotriazole, as C₆H₅N₃", "note": "[Co(H₂O)₆]²⁺ + C₆H₅N₃ ⇌ [Co(C₆H₅N₃)(H₂O)₅]²⁺ + H₂O.", "ωB97M-V": 0.5, "PBE0-D3(BJ)": 1.1, "r²SCAN-D4": 0.9, "LC-ωPBE-D3(BJ)": 1.7}, {"member": "diethylenetriamine, as C₄H₁₃N₃", "note": "[Co(H₂O)₆]²⁺ + C₄H₁₃N₃ ⇌ [Co(C₄H₁₃N₃)(H₂O)₃]²⁺ + 3 H₂O.", "ωB97M-V": 18.4, "PBE0-D3(BJ)": 20.0, "r²SCAN-D4": 18.7, "LC-ωPBE-D3(BJ)": 22.6}, {"member": "ethanolamine, as C₂H₇NO", "note": "[Co(H₂O)₆]²⁺ + C₂H₇NO ⇌ [Co(C₂H₇NO)(H₂O)₄]²⁺ + 2 H₂O.", "ωB97M-V": 6.8, "PBE0-D3(BJ)": 7.2, "r²SCAN-D4": 6.6, "LC-ωPBE-D3(BJ)": 8.4}, {"member": "ethylene glycol, as C₂H₆O₂", "note": "[Co(H₂O)₆]²⁺ + C₂H₆O₂ ⇌ [Co(C₂H₆O₂)(H₂O)₄]²⁺ + 2 H₂O. Its record lists a doubt.", "ωB97M-V": 0.7, "PBE0-D3(BJ)": 0.4, "r²SCAN-D4": 0.4, "LC-ωPBE-D3(BJ)": 1.3}, {"member": "ethylenediamine, as C₂H₈N₂", "note": "[Co(H₂O)₆]²⁺ + C₂H₈N₂ ⇌ [Co(C₂H₈N₂)(H₂O)₄]²⁺ + 2 H₂O. Its record lists a doubt.", "ωB97M-V": 11.9, "PBE0-D3(BJ)": 13.0, "r²SCAN-D4": 12.1, "LC-ωPBE-D3(BJ)": 14.5}, {"member": "hydrazine, as N₂H₄", "note": "[Co(H₂O)₆]²⁺ + N₂H₄ ⇌ [Co(N₂H₄)(H₂O)₅]²⁺ + H₂O.", "ωB97M-V": 4.5, "PBE0-D3(BJ)": 5.5, "r²SCAN-D4": 5.5, "LC-ωPBE-D3(BJ)": 5.4}, {"member": "hydroxylamine, as NH₂OH", "note": "[Co(H₂O)₆]²⁺ + NH₂OH ⇌ [Co(NH₂OH)(H₂O)₅]²⁺ + H₂O.", "ωB97M-V": 0.9, "PBE0-D3(BJ)": 1.7, "r²SCAN-D4": 2.6, "LC-ωPBE-D3(BJ)": 1.7}, {"member": "imidazole, as C₃H₄N₂", "note": "[Co(H₂O)₆]²⁺ + C₃H₄N₂ ⇌ [Co(C₃H₄N₂)(H₂O)₅]²⁺ + H₂O.", "ωB97M-V": 3.7, "PBE0-D3(BJ)": 4.1, "r²SCAN-D4": 3.8, "LC-ωPBE-D3(BJ)": 4.9}, {"member": "methylamine, as CH₅N", "note": "[Co(H₂O)₆]²⁺ + CH₅N ⇌ [Co(CH₅N)(H₂O)₅]²⁺ + H₂O.", "ωB97M-V": 3.6, "PBE0-D3(BJ)": 4.1, "r²SCAN-D4": 3.7, "LC-ωPBE-D3(BJ)": 4.6}, {"member": "pyrazole, as C₃H₄N₂", "note": "[Co(H₂O)₆]²⁺ + C₃H₄N₂ ⇌ [Co(C₃H₄N₂)(H₂O)₅]²⁺ + H₂O.", "ωB97M-V": 2.5, "PBE0-D3(BJ)": 3.1, "r²SCAN-D4": 2.8, "LC-ωPBE-D3(BJ)": 3.6}, {"member": "pyridine, as C₅H₅N", "note": "[Co(H₂O)₆]²⁺ + C₅H₅N ⇌ [Co(C₅H₅N)(H₂O)₅]²⁺ + H₂O.", "ωB97M-V": 2.0, "PBE0-D3(BJ)": 2.4, "r²SCAN-D4": 2.3, "LC-ωPBE-D3(BJ)": 3.1}, {"member": "thiazole, as C₃H₃NS", "note": "[Co(H₂O)₆]²⁺ + C₃H₃NS ⇌ [Co(C₃H₃NS)(H₂O)₅]²⁺ + H₂O.", "ωB97M-V": 1.2, "PBE0-D3(BJ)": 1.6, "r²SCAN-D4": 1.1, "LC-ωPBE-D3(BJ)": 2.5}, {"member": "thiourea, as CH₄N₂S", "note": "[Co(H₂O)₆]²⁺ + CH₄N₂S ⇌ [Co(CH₄N₂S)(H₂O)₅]²⁺ + H₂O. Its record lists a doubt.", "ωB97M-V": 0.0, "PBE0-D3(BJ)": 1.2, "r²SCAN-D4": 1.1, "LC-ωPBE-D3(BJ)": 1.6}, {"member": "triethanolamine, as C₆H₁₅NO₃", "note": "[Co(H₂O)₆]²⁺ + C₆H₁₅NO₃ ⇌ [Co(C₆H₁₅NO₃)(H₂O)₂]²⁺ + 4 H₂O.", "ωB97M-V": 10.0, "PBE0-D3(BJ)": 9.8, "r²SCAN-D4": 9.1, "LC-ωPBE-D3(BJ)": 12.5}, {"member": "triethylenetetramine, as C₆H₁₈N₄", "note": "[Co(H₂O)₆]²⁺ + C₆H₁₈N₄ ⇌ [Co(C₆H₁₈N₄)(H₂O)₂]²⁺ + 4 H₂O.", "ωB97M-V": 24.6, "PBE0-D3(BJ)": 26.6, "r²SCAN-D4": 24.4, "LC-ωPBE-D3(BJ)": 30.1}, {"member": "urea, as CH₄N₂O", "note": "[Co(H₂O)₆]²⁺ + CH₄N₂O ⇌ [Co(CH₄N₂O)(H₂O)₅]²⁺ + H₂O. Its record lists a doubt.", "ωB97M-V": 0.8, "PBE0-D3(BJ)": 0.8, "r²SCAN-D4": 0.8, "LC-ωPBE-D3(BJ)": 0.7}], "agreement": {"margin": 0.5, "all methods": {"on_each_member's_sign": {"agree": 19, "disagree": 0, "too_close_to_tell": 5}, "on_each_pair's_order": {"agree": 233, "disagree": 3, "too_close_to_tell": 40}}, "PBE0-D3(BJ) against ωB97M-V": {"on_each_member's_sign": {"agree": 19, "disagree": 0, "too_close_to_tell": 5}, "on_each_pair's_order": {"agree": 243, "disagree": 1, "too_close_to_tell": 32}, "mean_difference": 0.708, "mean_absolute_difference_as_percent_of_the_mean_size": 14.3, "mean_absolute_difference_in_changes_between_members_as_percent_of_their_mean_size": 9.9}, "r²SCAN-D4 against ωB97M-V": {"on_each_member's_sign": {"agree": 19, "disagree": 0, "too_close_to_tell": 5}, "on_each_pair's_order": {"agree": 237, "disagree": 1, "too_close_to_tell": 38}, "mean_difference": 0.312, "mean_absolute_difference_as_percent_of_the_mean_size": 8.7, "mean_absolute_difference_in_changes_between_members_as_percent_of_their_mean_size": 9.7}, "LC-ωPBE-D3(BJ) against ωB97M-V": {"on_each_member's_sign": {"agree": 20, "disagree": 0, "too_close_to_tell": 4}, "on_each_pair's_order": {"agree": 244, "disagree": 1, "too_close_to_tell": 31}, "mean_difference": 1.64, "mean_absolute_difference_as_percent_of_the_mean_size": 31.5, "mean_absolute_difference_in_changes_between_members_as_percent_of_their_mean_size": 18.8}}}, {"quantity": "the product's shortest bond from the centre to that ligand, in Å", "methods_and_checks": ["B3LYP-D4 in C-PCM water, with no outer waters. Each species' form was chosen by ωB97M-V, allowing for outer waters, and so needn't be its lowest without them, or in another method."], "members": [{"member": "1,2,3-triazole, as C₂H₃N₃", "note": "In [Co(C₂H₃N₃)(H₂O)₅]²⁺.", "B3LYP-D4": 2.106}, {"member": "1,2,4-triazole, as C₂H₃N₃", "note": "In [Co(C₂H₃N₃)(H₂O)₅]²⁺.", "B3LYP-D4": 2.088}, {"member": "1,3-diaminopropane, as C₃H₁₀N₂", "note": "In [Co(C₃H₁₀N₂)(H₂O)₄]²⁺.", "B3LYP-D4": 2.124}, {"member": "2,2′-bipyridine, as C₁₀H₈N₂", "note": "In [Co(C₁₀H₈N₂)(H₂O)₄]²⁺.", "B3LYP-D4": 2.101}, {"member": "3-amino-1,2,4-triazole, as C₂H₄N₄", "note": "In [Co(C₂H₄N₄)(H₂O)₅]²⁺.", "B3LYP-D4": 2.078}, {"member": "acetonitrile, as C₂H₃N", "note": "In [Co(C₂H₃N)(H₂O)₅]²⁺.", "B3LYP-D4": 2.078}, {"member": "ammonia, as NH₃", "note": "In [Co(NH₃)(H₂O)₅]²⁺.", "B3LYP-D4": 2.113}, {"member": "benzimidazole, as C₇H₆N₂", "note": "In [Co(C₇H₆N₂)(H₂O)₅]²⁺.", "B3LYP-D4": 2.072}, {"member": "benzotriazole, as C₆H₅N₃", "note": "In [Co(C₆H₅N₃)(H₂O)₅]²⁺.", "B3LYP-D4": 2.103}, {"member": "diethylenetriamine, as C₄H₁₃N₃", "note": "In [Co(C₄H₁₃N₃)(H₂O)₃]²⁺.", "B3LYP-D4": 2.137}, {"member": "ethanolamine, as C₂H₇NO", "note": "In [Co(C₂H₇NO)(H₂O)₄]²⁺.", "B3LYP-D4": 2.117}, {"member": "ethylene glycol, as C₂H₆O₂", "note": "In [Co(C₂H₆O₂)(H₂O)₄]²⁺.", "B3LYP-D4": 2.132}, {"member": "ethylenediamine, as C₂H₈N₂", "note": "In [Co(C₂H₈N₂)(H₂O)₄]²⁺.", "B3LYP-D4": 2.136}, {"member": "hydrazine, as N₂H₄", "note": "In [Co(N₂H₄)(H₂O)₅]²⁺.", "B3LYP-D4": 2.148}, {"member": "hydroxylamine, as NH₂OH", "note": "In [Co(NH₂OH)(H₂O)₅]²⁺.", "B3LYP-D4": 2.001}, {"member": "imidazole, as C₃H₄N₂", "note": "In [Co(C₃H₄N₂)(H₂O)₅]²⁺.", "B3LYP-D4": 2.065}, {"member": "methylamine, as CH₅N", "note": "In [Co(CH₅N)(H₂O)₅]²⁺.", "B3LYP-D4": 2.119}, {"member": "pyrazole, as C₃H₄N₂", "note": "In [Co(C₃H₄N₂)(H₂O)₅]²⁺.", "B3LYP-D4": 2.073}, {"member": "pyridine, as C₅H₅N", "note": "In [Co(C₅H₅N)(H₂O)₅]²⁺.", "B3LYP-D4": 2.108}, {"member": "thiazole, as C₃H₃NS", "note": "In [Co(C₃H₃NS)(H₂O)₅]²⁺.", "B3LYP-D4": 2.1}, {"member": "thiourea, as CH₄N₂S", "note": "In [Co(CH₄N₂S)(H₂O)₅]²⁺.", "B3LYP-D4": 2.43}, {"member": "triethanolamine, as C₆H₁₅NO₃", "note": "In [Co(C₆H₁₅NO₃)(H₂O)₂]²⁺.", "B3LYP-D4": 2.102}, {"member": "triethylenetetramine, as C₆H₁₈N₄", "note": "In [Co(C₆H₁₈N₄)(H₂O)₂]²⁺.", "B3LYP-D4": 2.155}, {"member": "urea, as CH₄N₂O", "note": "In [Co(CH₄N₂O)(H₂O)₅]²⁺.", "B3LYP-D4": 2.054}]}]}